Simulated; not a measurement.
{"formula": "Sr3Sc4O9", "space_group": "R3", "property": "Seebeck coefficient against doping and temperature", "of": {"carriers": "electrons"}, "method": {"name": "Boltzmann equation at a constant relaxation time, on HSE06's bands with spin–orbit coupling, as our own script fitted them to its levels and r²SCAN's", "program": "The DFT code and BoltzTraP2 26.3.1"}, "notes": ["BoltzTraP2 interpolated the bands from 103 k-points that symmetry leaves distinct, and misses further points near the edges by about 3 meV.", "Each mass is that of one parabolic band with as many electrons and the same conductivity or Seebeck coefficient.", "The values without an axis are for grains of all orientations side by side.", "While one sign of carrier conducts, the coefficient depends on how the relaxation time changes with energy, and not on its length. The second set of values has scattering in proportion to the density of states, which in doped crystals missed measurements by more, nearly always falling short, and sometimes had the wrong sign.", "Doping only moves the Fermi level in the static crystal's bands, which is crude at 10²¹ per cm³. Phonon drag and polarons are left out, and whether the crystal can be so doped or so heated isn't calculated.", "The remaining notes are on the crystal's structure and ground state.", "The gap in r²SCAN is typically 20 to 30% too narrow, by our tests."], "caution": "Some of these results are doubtful; see the notes after them.", "structure": {"cell": {"a": 5.671, "c": 23.6}, "sites": [["Sr", "3a", 0, 0, 0], ["Sr", "3a", 0, 0, 0.1686], ["Sr", "3a", 0, 0, 0.5774], ["Sc", "3a", 0, 0, 0.3029], ["Sc", "3a", 0, 0, 0.4276], ["Sc", "3a", 0, 0, 0.7415], ["Sc", "3a", 0, 0, 0.8669], ["O", "9b", 0.0127, 0.5733, 0.0294], ["O", "9b", 0.1068, 0.3347, 0.9182], ["O", "9b", 0.1151, 0.7735, 0.4763]], "relaxed_in": "r²SCAN", "starting_structure": "a calculated one from the Alexandria database"}, "values": {"net_doping_per_cm3": [1e+18, 1e+19, 1e+20, 1e+21], "seebeck_coefficient_microvolt_per_K": {"300 K": [-459, -266, -122, -83], "600 K": [-629, -433, -252, -117], "900 K": [-710, -512, -318, -140]}, "seebeck_coefficient_with_scattering_by_density_of_states_microvolt_per_K": {"300 K": [-393, -203, -46, 87], "600 K": [-528, -331, -144, 16], "900 K": [-612, -414, -219, -38]}, "seebeck_coefficient_by_axis_microvolt_per_K": {"a": {"300 K": [-459, -267, -126, -90], "600 K": [-635, -438, -258, -120], "900 K": [-714, -516, -321, -141]}, "c": {"300 K": [-458, -266, -117, -70], "600 K": [-622, -425, -244, -111], "900 K": [-706, -508, -314, -139]}}, "conductivity_over_relaxation_time_1e18_per_ohm_m_s": {"300 K": [0.035, 0.35, 2.8, 12], "600 K": [0.016, 0.16, 1.4, 8.0], "900 K": [0.0085, 0.084, 0.8, 5.7]}, "conductivity_over_relaxation_time_by_axis_1e18_per_ohm_m_s": {"a": {"300 K": [0.03, 0.29, 2.4, 11], "600 K": [0.014, 0.14, 1.2, 7.2], "900 K": [0.0075, 0.074, 0.71, 5.2]}, "c": {"300 K": [0.047, 0.46, 3.7, 13], "600 K": [0.021, 0.2, 1.8, 9.5], "900 K": [0.01, 0.1, 0.99, 6.9]}}, "fermi_level_above_the_conduction_band_bottom_eV": {"300 K": [-0.07, -0.01, 0.08, 0.19], "600 K": [-0.24, -0.12, 0.0, 0.14], "900 K": [-0.46, -0.28, -0.1, 0.09]}, "conductivity_mass_in_electron_masses": {"300 K": [0.8, 0.81, 1.0, 2.4], "600 K": [1.7, 1.8, 2.0, 3.5], "900 K": [3.3, 3.3, 3.5, 4.9]}, "seebeck_mass_in_electron_masses": {"300 K": [0.76, 0.78, 0.99, 2.9], "600 K": [1.4, 1.4, 1.6, 2.2], "900 K": [1.8, 1.8, 1.8, 1.8]}, "highest_power_factor_over_relaxation_time_1e10_W_per_m_K2_s": {"300 K": 8.0, "600 K": 12, "900 K": 12}, "doping_at_that_power_factor_per_cm3": {"300 K": 9e+20, "600 K": 5e+20, "900 K": 5e+20}, "seebeck_coefficient_at_that_power_factor_microvolt_per_K": {"300 K": -86, "600 K": -152, "900 K": -186}, "with_a_coefficient_of_at_least_100_microvolt_per_K": {"highest_power_factor_over_relaxation_time_1e10_W_per_m_K2_s": {"300 K": 6.3}, "doping_at_that_power_factor_per_cm3": {"300 K": 3e+20}, "seebeck_coefficient_at_that_power_factor_microvolt_per_K": {"300 K": -100}}, "gap_of_these_bands_eV": 5.07}, "ground_state": {"method": "r²SCAN", "program": "dft", "energy_above_hull_meV_per_atom": 39, "magnetic_order": "none"}, "notes_on_the_results": {"notes": ["The bands are r²SCAN's, corrected by a fit to HSE06's own levels at 35 k-points. Near the edges the fit misses a point that is left out of it by about 2 meV, on average.", "The bands have a gap of 5.07 eV, against a gap of 4.09 eV in r²SCAN with spin–orbit coupling.", "Within 0.3 eV of their bottom, the conduction bands have minima at Γ (one valley) and at the zone-boundary point k = (0.5, 0, 0.5) (3 valleys, 0.17 eV higher). Here k is in the reciprocal axes of the conventional cell. Valleys with a barrier of under 15 meV between them count as one.", "The highest power factor is sought among the dopings of 10¹⁷ to 10²¹ per cm³ that give the coefficient the carriers' own sign, and leave the Fermi level within 0.5 eV of the gap. At 300 K its coefficient is under 100 μV/K in size, so the carriers' own conduction of heat would leave a poor thermoelectric."], "on_the_method": {"known_error": "In our only tests with gaps over 1 eV in r²SCAN, on three oxides and TiCoSb, whose gaps reach 2.2 eV, it fell short of all 14 measured coefficients, typically by a third."}}, "run_times": {"this_property": ["r²SCAN+SOC single point with band energies, 5 runs (16 atoms, 49 k-points): from 14 s (bands at 5 k-points) to 45 s (bands at 77 k-points) on 16 vCPUs (AMD EPYC), summing to 2.3 min.", "Gaussian-process model of a hybrid's correction to the bands, 3 runs: 2 s each on 4 vCPUs (AMD EPYC), summing to 6 s.", "HSE06+SOC single point with band energies, 2 runs (16 atoms, 25 k-points, light settings): 4.5 min (bands at 12 k-points) and 5.9 min (bands at 18 k-points) on 16 vCPUs (AMD EPYC).", "BoltzTraP2, band interpolation and Boltzmann transport (16 atoms, 28 bands, 103 irreducible k-points): 13 s on 4 vCPUs (AMD EPYC).", "BoltzTraP2, band interpolation and search for valleys (16 atoms, 28 bands, 103 irreducible k-points): 4 s on 4 vCPUs (AMD EPYC).", "Together these used 3.4 vCPU-hours."]}}